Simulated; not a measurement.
{"formula": "Gd5Y3O12", "space_group": "I2_12_12_1", "property": "surface energy and band edges", "of": {"face": "(0 1 1)", "terminations": ["GdO3, with GdY at 0.16 Å, GdO3 at 0.32 Å and O at 1.72 Å beneath it as cut", "O, with GdO at 0.11 Å beneath it as cut"]}, "method": {"name": "r²SCAN on a slab, with HSE06 for the band edges that are marked so", "program": "dft", "known_error": "Magnets with a gap are untested, and on ten faces of other crystals ionisation energies were on average 0.8 eV too low in r²SCAN and 0.4 eV off in HSE06, and up to 1.7 and 1.1 too low."}, "notes": ["The slab was started in the crystal's magnetic order, and no other was tried at the face.", "The band edges are the crystal's own, and leave out the face's states in the gap, which either side may hold.", "The moments are sizes, for each element's outermost atoms, however deep those lie. Each is within a sphere whose radius is about 0.4 of its atom's shortest bond, so a change in that bond at the face changes the value by that alone.", "The cut breaks 8.6 Gd–O (2.28 to 2.37 Å) and 6.1 Y–O (2.26 to 2.34 Å) bonds per nm², for the two new faces together.", "The slab's two sides differ, so its energy and stress are their means, and any pair of numbers is in the order of the terminations.", "The slab's atoms weren't shaken in DFT, so any distortion that orders the orbitals at the face may have been missed. In our tests with a U on six faces whose ions have a choice of orbitals, shaking lowered two surface energies, by 12 and 23%.", "The slab is bare and stoichiometric. A learned potential (PET-OMat, with Tb for Gd) chose its cut and starting positions, from which r²SCAN relaxed it, with its middle held. A reconstruction may have been missed.", "The remaining notes are on the crystal's structure and ground state.", "The gap in r²SCAN is typically 20 to 30% too narrow, by our tests.", "r²SCAN can choose the wrong magnetic order, or give one to a crystal that really has none."], "caution": "Some of these results are doubtful; see the notes after them.", "structure": {"cell": {"a": 10.723, "b": 10.728, "c": 10.736}, "sites": [["Gd", "4a", 0.0322, 0, 0.25], ["Gd", "4b", 0.25, 0.4686, 0], ["Gd", "4b", 0.25, 0.9676, 0], ["Gd", "4c", 0, 0.25, 0.0316], ["Gd", "4c", 0, 0.25, 0.5331], ["Y", "4a", 0.5329, 0, 0.25], ["Y", "8d", 0.2488, 0.2498, 0.7507], ["O", "8d", 0.1088, 0.3497, 0.8779], ["O", "8d", 0.1113, 0.1528, 0.3788], ["O", "8d", 0.1195, 0.1092, 0.6536], ["O", "8d", 0.1216, 0.3893, 0.1522], ["O", "8d", 0.1518, 0.3792, 0.6122], ["O", "8d", 0.1525, 0.1214, 0.1103]], "relaxed_in": "r²SCAN", "starting_structure": "a calculated one from the Materials Project", "slab": {"atoms": 120, "thickness_A": 22.8, "surface_cell": {"a": 9.29, "b": 9.29, "gamma": 109.5}}}, "values": {"mean_surface_energy_J_per_m2": 1.27, "ionisation_energy_eV": [4.82, 5.03], "electron_affinity_eV": [0.7, 0.92], "ionisation_energy_hse06_eV": [5.57, 5.79], "electron_affinity_hse06_eV": [0.27, 0.49], "filled_surface_states_above_valence_top_eV": 0.27, "empty_surface_states_below_conduction_bottom_eV": 0.57, "mean_tensile_surface_stress_averaged_over_directions_N_per_m": 0.3, "outer_atoms_move_out_from_slab_middle_A": [{"Gd": -0.16, "O": -0.08}, {"O": -0.09}], "moment_within_spheres_of_topmost_atoms_μB": [{"Gd": 6.77}, {"Gd": 6.78}], "their_moment_within_spheres_in_the_crystal_μB": [{"Gd": 6.85}, {"Gd": 6.85}]}, "ground_state": {"method": "r²SCAN", "program": "dft", "energy_above_hull_meV_per_atom": 0, "magnetic_order": "ferrimagnetic", "kind_of_order_is_decided_in_this_method": false}, "notes_on_the_results": {"notes": ["The lowest of the face's empty states lies only 1.27 eV under the lower of the two vacuum levels. If it's on that side, it may reach well outside the face.", "Another cut of this face gives 1.26 J/m², as the mean of its two sides.", "The remaining notes are on the crystal's structure and ground state.", "The magnetic order is undecided, since the lowest states are too close to rank with confidence."]}, "run_times": {"this_property": ["The learned potential PET-OMat, first guess at the structure, which DFT may not use (40 atoms): 17 s on 4 vCPUs (Intel Xeon).", "The learned potential PET-OMat, screening and relaxations of candidate slabs, 4 runs: from 82 s (at most 96 atoms, 1 face) to 5.1 min (at most 200 atoms, 7 faces) on 16 vCPUs (AMD EPYC), summing to 12 min.", "r²SCAN single point, 22 runs (spin-polarised): from 27 s (40 atoms, 36 k-points) to 12 min (160 atoms, 4 k-points, cell with vacuum) on 16 vCPUs, summing to 88 min.", "r²SCAN single point (40 atoms, 32 k-points, spin-polarised): 2.7 min on 4 vCPUs (Intel Xeon Platinum 8259CL).", "r²SCAN relaxation in a fixed cell, 9 runs (4 k-points, spin-polarised, cell with vacuum): from 70 s (80 atoms, 5 steps) to 8.3 min (160 atoms, 5 steps) on 16 vCPUs (AMD EPYC), summing to 32 min.", "r²SCAN relaxation in a fixed cell (240 atoms, 4 k-points, spin-polarised, cell with vacuum, 5 steps): 12 min on 32 vCPUs (Intel Xeon).", "r²SCAN single point with band energies (240 atoms, 4 k-points, bands at 14 k-points, spin-polarised, cell with vacuum): 25 min on 32 vCPUs (Intel Xeon).", "r²SCAN single point with band energies (40 atoms, 2×2×2 k-mesh, bands at 1 k-point, spin-polarised): 57 s on 4 vCPUs (AMD EPYC).", "r²SCAN single point with band energies, 5 runs (spin-polarised): from 22 s (40 atoms, 16 k-points, bands at 1 k-point) to 9.6 min (120 atoms, 9 k-points, bands at 14 k-points, cell with vacuum) on 16 vCPUs (AMD EPYC), summing to 35 min.", "HSE06 single point with band energies (40 atoms, 2×2×2 k-mesh, bands at 3 k-points, spin-polarised): 66 s on 32 vCPUs (AMD EPYC).", "HSE06 single point, 5 runs (spin-polarised, cell with vacuum): from 4.5 min (80 atoms, 4 k-points) to 6.8 min (160 atoms, 1 k-point) on 16 vCPUs (AMD EPYC), summing to 27 min.", "Together these used 73 vCPU-hours.", "These runs were for 5 cuts of its faces together."]}}